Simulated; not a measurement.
{"formula": "La2ZnSi", "space_group": "P2_1/m", "property": "magnetic moments under pressure", "method": {"name": "r²SCAN, from cells of slightly less and more volume with the shape and atoms relaxed, at 0 K", "program": "dft", "known_error": "In our tests of r²SCAN on three strongly magnetic metals, the net moment's fall with pressure was within 12% of the measured one in two of them, but three times too small in YFe₂, and in 29 crystals whose d ln m/d ln V was 1 or more, another meta-GGA found no magnetic order in half, and typically differed by a factor of two in the rest."}, "caution": "The crystal's structure or ground state is in some doubt; see the notes after the results.", "values": {"log_moment_slope_with_log_volume": 1.08, "hydrostatic_bulk_modulus_GPa": 53.9}, "structure": {"cell": {"a": 6.169, "b": 4.18, "c": 8.824, "beta": 109.26}, "sites": [["La", "2e", 0.2085, 0.25, 0.4182], ["La", "2e", 0.7165, 0.25, 0.9379], ["Zn", "2e", 0.1706, 0.25, 0.7743], ["Si", "2e", 0.6425, 0.25, 0.292]], "relaxed_in": "r²SCAN", "starting_structure": "a calculated one from the Alexandria database"}, "ground_state": {"method": "r²SCAN", "program": "dft", "energy_above_hull_meV_per_atom": 15, "magnetic_order": "ferromagnetic", "kind_of_order_is_decided_in_this_method": false}, "notes_on_the_results": {"notes": ["With 2% less and more volume (steps of 0.02 in ln V), and the shape and atoms relaxed, in the same magnetic order, the pressure changes by +1.11 and −1.04 GPa, which is a bulk modulus of 53.9 GPa. Each 1% of volume changes a by 0.35%, b by 0.32% and c by 0.37%, and the angles too.", "The integral of the spin density's size, which is 0.20 μB per atom, changes by −2.53% when squeezed and by +1.78% when stretched, so d ln m/d ln V is 1.08. The net moment changes by −0.003 and +0.003 μB per formula unit.", "The remaining notes are on the crystal's structure and ground state.", "Learned potentials relaxed some other structures of this formula and put them higher, and DFT didn't calculate them, so one may still be lower.", "The magnetic order is undecided, since a rougher run with opposed spins, which are slight within the atomic spheres, ended near or below parallel spins and wasn't followed up. DFT often gives a metal weak moments that the real one lacks, so this one's may not be real."]}, "run_times": {"this_property": ["r²SCAN relaxation in a fixed cell, 7 runs (8 atoms, 420 k-points, spin-polarised): from 57 s to 83 s (both of those: 3 steps) on 16 vCPUs (AMD EPYC), summing to 8.6 min."]}}